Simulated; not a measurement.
{"formula": "BaCa2Au3", "space_group": "Cmmm", "property": "electric field gradients and quadrupole couplings", "method": {"name": "r²SCAN", "program": "dft", "known_error": "These runs use's own PAW data, which differ from the ground state's."}, "notes": ["The gradients are for atoms at rest. Vzz is the tensor's principal value of largest size. A coupling is the size of eQVzz/h, for the isotope's tabulated quadrupole moment Q (Stone, IAEA, INDC(NDS)-0833, 2021). A site's number counts its element's sites in the structure's order.", "Spin–orbit coupling is left out, which can move the gradients at and beside Au. In our tests it moved some heavy elements' by next to nothing, and Bi's in Bi₂Se₃ by over half."], "caution": "Some of these results are doubtful; see the notes after them.", "structure": {"cell": {"a": 5.32, "b": 15.85, "c": 3.72}, "sites": [["Ba", "2a", 0, 0, 0], ["Ca", "4i", 0, 0.3316, 0], ["Au", "2c", 0.5, 0, 0.5], ["Au", "4j", 0, 0.181, 0.5]], "relaxed_in": "r²SCAN", "starting_structure": "a calculated one from the Alexandria database"}, "values": {"sites": {"Ba": {"Vzz_1e21_V_per_m2": 8.07, "asymmetry": 0.04, "isotope": "137Ba", "quadrupole_coupling_size_MHz": 46.0, "highest_NQR_line_MHz": 23.0}, "Ca": {"Vzz_1e21_V_per_m2": -0.88, "asymmetry": 0.36, "isotope": "43Ca", "quadrupole_coupling_size_MHz": 0.871, "highest_NQR_line_MHz": 0.184}, "Au1": {"Vzz_1e21_V_per_m2": -18.8, "asymmetry": 0.93, "Vzz_axis": "along b", "isotope": "197Au", "quadrupole_coupling_size_MHz": 249, "highest_NQR_line_MHz": 141}, "Au2": {"Vzz_1e21_V_per_m2": -12.2, "asymmetry": 0.58, "Vzz_axis": "along a", "isotope": "197Au", "quadrupole_coupling_size_MHz": 161, "highest_NQR_line_MHz": 84.8}}}, "ground_state": {"method": "r²SCAN", "program": "dft", "energy_above_hull_meV_per_atom": 67, "magnetic_order": "none"}, "notes_on_the_results": {"notes": ["By Löwdin's projections in the DFT code, Au1's d orbitals hold 9.70 electrons, and dxy + dx²−y² − (dxz + dyz)/2 − dz² is −0.02, with z along the axis of Vzz; Au2's d orbitals hold 9.72 electrons, and dxy + dx²−y² − (dxz + dyz)/2 − dz² is −0.01, with z along the axis of Vzz. These counts move charge from anions to cations, so they compare only between sites with like neighbours, and to about 0.03 electron. A positive imbalance makes Vzz more positive, but uneven p orbitals, which aren't counted, often outweigh it.", "The gradient at Au1 and Au2 is less sure than the known error says. Those of linear gold(I) were 11 to 38% too small, and those of square-planar gold(III) up to 1.9 mm/s off, most of all where the measured one is near zero.", "At Ba and Ca, a coarser mesh of k-points may change the gradient by up to a quarter, or by 0.04 × 10²¹ V/m² where it is small.", "Where the asymmetry is near 1, Vzz's sign and axis say little."]}, "run_times": {"this_property": ["r²SCAN single point with electric field gradients (6 atoms, 2,688 k-points): 1.7 min on 4 vCPUs (Intel Xeon).", "r²SCAN single point with electric field gradients on a coarser k-mesh as a check (6 atoms, 1,188 k-points): 37 s on 4 vCPUs (Intel Xeon).", "r²SCAN single point (6 atoms, 560 k-points): 30 s on 4 vCPUs (Intel Xeon).", "Together these used 11 vCPU-minutes."]}}